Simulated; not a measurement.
{"formula": "Ba2IrSnN", "space_group": "P4/mmm", "property": "plasma frequency and Fermi velocity", "method": {"name": "r²SCAN+rVV10", "program": "The DFT code and BoltzTraP2 26.3.1", "known_error": "In our tests on 28 metals, its plasma frequencies missed the measured ones by 13% in the median and were mostly too high, most of all in the magnets Fe and FeSn, at 1.7 and 2.6 times the measured."}, "notes": ["BoltzTraP2 interpolated the bands from 378 irreducible k-points. The sums over the Fermi surface are at 300 K, without spin–orbit coupling. The plasma frequency is Drude's, unscreened. All electrons are taken to have one mean free path λ, which isn't calculated. Correlations that make electrons heavier are left out."], "structure": {"cell": {"a": 6.019, "c": 3.725}, "sites": [["Ba", "2e", 0, 0.5, 0.5], ["Ir", "1a", 0, 0, 0], ["Sn", "1c", 0.5, 0.5, 0], ["N", "1b", 0, 0, 0.5]], "relaxed_in": "r²SCAN+rVV10", "starting_structure": "a calculated one from the Alexandria database"}, "values": {"plasma_frequency_eV": 4.19, "rms_fermi_velocity_1e5_m_per_s": 5.11, "resistivity_times_mean_free_path_1e-16_ohm_m2": 16.7, "lowest_plasma_frequency_eV": 3.53, "highest_plasma_frequency_eV": 5.27, "resistivity_times_mean_free_path_along_best_axis_1e-16_ohm_m2": 11.6, "resistivity_times_mean_free_path_along_worst_axis_1e-16_ohm_m2": 21.5}, "ground_state": {"method": "r²SCAN+rVV10", "program": "dft", "energy_above_hull_meV_per_atom": 145, "magnetic_order": "none"}, "notes_on_the_results": {"notes": ["The plasma frequency is 3.53 eV in the ab plane and 5.27 along c, with a root mean square of 4.19. On their own k-mesh, these sums have 0.69 states per eV and atom at the Fermi level.", "The resistivity times λ is 21.5 × 10⁻¹⁶ Ω m² in the ab plane and 11.6 along c, with a harmonic mean of 16.7."]}, "run_times": {"this_property": ["r²SCAN+rVV10 single point with band energies, 2 runs (5 atoms, 350 k-points): 18 s (bands at 69 k-points) and 21 s (bands at 165 k-points) on 4 vCPUs (Intel Xeon).", "r²SCAN+rVV10 single point with band energies, 3 runs (5 atoms, 350 k-points): from 5 s (bands at 320 k-points) to 11 s (bands at 378 k-points) on 16 vCPUs (Intel Xeon), summing to 23 s.", "BoltzTraP2, band interpolation and Boltzmann transport, 3 runs (5 atoms, 5 bands): from 7 s (165 irreducible k-points) to 10 s (378 irreducible k-points) on 4 vCPUs (AMD EPYC), summing to 27 s.", "Together these used 11 vCPU-minutes."]}}